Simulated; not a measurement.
{"material": "amorphous SiO₂/largely crystalline HfO₂ with an oxide layer of 75% Ag and 25% B", "family": "dipole layers between amorphous silica and largely crystalline hafnia", "design": {"dopant": "B", "codopant": "Ag", "share": 75}, "added_cations_1e14_per_cm2": {"Ag": 5.44, "B": 1.81}, "method": "Learned potentials made this structure. NEP89 quenched the two films, and PET-MAD relaxed them, and then, with every mass set to 25 u, melted the middle of the stack at 5000 K, held it at 3200 K for 4.5 ps, cooled it to 1400 K in 9 ps and then to 100 K, and relaxed it. r²SCAN at 500 eV (PAW, Γ point, dipole correction) then relaxed it for up to 12 steps, towards 0.12 eV/Å. Atoms tagged 0 stayed where the potentials put them, and those tagged 2 moved as one body. The undoped stacks' and crystalline oxides' values were calculated beforehand in the DFT code, with the same PAW files. A threshold shift is the vacuum step of a blank, which is the same stack with a layer of HfO₂, less this stack's.", "check_against_measurements": "This method missed its check: for six elements, differences between mean shifts were 0.32 V off, where 0.25 was allowed and predicting no change gives 0.44. That supports a large change's direction, and not its size. The other quantities are unchecked. No measured shift was compared for Ag. No measured shift was compared for B.", "limits": "There is no silicon channel, gate metal or fixed charge, and the layer was put at the interface by hand. The potentials have no explicit long-range electrostatics. PET-MAD's energies favour large dipoles more than r²SCAN's do, so it probably exaggerates differences between layers. The slab's free faces can set its gap. The melt's height is fixed by an assumed volume for each oxide, which the added thickness mostly repeats.", "note": "This is one small glass. Its step scatters from glass to glass by 0.6 to 1.2 V, depending on the layer, so only the mean of many is a prediction. A state's shares are as the DFT code divides it among the atoms, and another division would give other shares.", "zero_of_the_shifts": "The blank only adds HfO₂ to HfO₂, which should shift nothing, yet its vacuum step lies 0.26 ± 0.05 V from that of the stack with no layer, for an unknown cause. So the zero of these shifts is unsure by about that much, and those from the blank were mostly more negative than the measured ones.", "threshold_shift_of_all_cells_V": {"mean": -0.777, "standard_error": 0.094, "cells": 124, "mean_from_the_stack_with_no_layer": -0.51}, "r2SCAN": {"vacuum_step_hafnia_less_silica_eV": -0.527, "slab_gap_eV": 2.397, "highest_filled_state_shares": {"O": 0.46, "Si": 0.0, "Hf": 0.03, "Ag": 0.5, "B": 0.01}, "lowest_empty_state_shares": {"O": 0.38, "Si": 0.03, "Hf": 0.04, "Ag": 0.55, "B": 0.0}, "threshold_shift_V": -0.24, "largest_force_left_eV_per_angstrom": 0.107, "dopants": {"Ag": {"effective_coordination_number": 3.08, "oxygen_bond_angstrom": 2.292, "share_of_its_oxygens_on_Si": 0.41, "share_of_its_oxygens_on_Hf": 0.82}, "B": {"effective_coordination_number": 2.96, "oxygen_bond_angstrom": 1.373, "share_of_its_oxygens_on_Si": 0.33, "share_of_its_oxygens_on_Hf": 0.67}}, "Si_O_Si_bridges": 44, "oxygens_on_one_Si": 8, "O_O_bonds": 0}, "structure_from_the_learned_potentials": {"cell_angstrom": [10.5, 10.5, 29.0], "elements": "O Si Si O O Si Si O O Si O O O O O O Si Si O O O O O Si O O O O O Si O O Si Si Si O O O O O Si O Si O O Si O Si O O O O O O Si Si Si O Si O Si O O O O O Si Si Si O O O O O Hf O O O O O Hf O Hf O Hf O O O O Hf O O O O O Hf O Hf Hf O Hf O O Hf Hf O O O O Hf O O Hf O O Hf Hf O Hf Hf O Hf Hf O O O Hf O O O O Hf O Hf O O Hf Hf O O O O O O Ag O B B O O O O Ag Ag O Ag Ag Ag", "tags": "10001001011011011111001100001111101001110010110010011001110010110010011122221221212122121122222112222121121211221221121211111121211221122211111111111111111111", "positions_angstrom": [[0.453, 4.621, 9.932], [0.858, 0.258, 6.77], [0.683, 7.931, 6.422], [0.767, 7.976, 8.052], [6.498, 2.848, 12.564], [5.648, 7.048, 6.676], [1.409, 3.101, 6.835], [4.02, 3.165, 19.015], [6.904, 7.275, 5.624], [2.887, 2.081, 12.155], [0.211, 10.174, 12.166], [8.52, 2.298, 8.297], [4.311, 2.172, 11.363], [5.79, 0.125, 12.075], [2.857, 6.079, 8.142], [2.661, 0.504, 12.445], [2.35, 6.952, 12.32], [5.829, 1.706, 11.613], [9.847, 7.771, 12.252], [1.976, 9.33, 10.367], [10.346, 3.455, 6.576], [1.143, 9.414, 5.888], [5.685, 4.772, 19.893], [9.614, 9.169, 11.501], [4.306, 6.373, 6.02], [8.108, 4.556, 7.076], [7.948, 8.412, 7.709], [8.141, 2.042, 5.824], [8.094, 9.604, 11.724], [7.756, 2.694, 9.657], [1.221, 6.14, 13.139], [2.171, 6.726, 10.716], [5.223, 6.522, 11.676], [8.178, 8.204, 6.088], [6.545, 9.372, 11.337], [1.36, 10.481, 8.292], [1.685, 6.778, 5.894], [1.694, 2.516, 11.111], [6.366, 9.366, 9.722], [2.246, 8.496, 12.777], [8.206, 0.493, 6.378], [6.148, 6.028, 7.824], [9.453, 4.786, 10.495], [6.993, 0.261, 7.472], [4.926, 9.169, 16.106], [1.781, 9.792, 11.921], [1.627, 2.932, 8.422], [8.802, 3.104, 6.901], [9.951, 9.144, 9.909], [5.395, 8.51, 7.406], [6.852, 3.969, 9.327], [8.866, 3.265, 10.691], [4.669, 6.49, 10.148], [9.749, 0.4, 6.892], [2.838, 5.842, 6.548], [1.689, 3.57, 9.89], [10.088, 6.402, 13.069], [6.011, 7.927, 11.891], [6.639, 9.308, 8.141], [1.596, 1.596, 6.202], [7.938, 2.449, 16.356], [2.412, 4.269, 6.262], [3.894, 6.504, 12.684], [6.796, 1.588, 10.298], [9.667, 7.594, 5.898], [8.064, 9.692, 5.383], [3.201, 5.951, 9.707], [0.899, 9.18, 9.143], [7.376, 5.182, 8.393], [8.573, 5.715, 9.442], [2.868, 2.908, 13.53], [3.077, 4.387, 10.059], [4.622, 6.569, 21.806], [4.292, 8.318, 23.617], [3.143, 10.069, 23.191], [7.101, 4.819, 23.57], [0.57, 4.816, 19.974], [9.545, 8.322, 23.614], [7.144, 10.072, 21.611], [8.453, 4.089, 16.252], [0.48, 1.319, 22.084], [8.699, 9.429, 16.826], [5.736, 4.818, 22.092], [9.748, 3.061, 18.64], [3.146, 3.068, 23.188], [1.849, 4.824, 23.567], [6.004, 5.15, 11.967], [7.149, 6.563, 21.609], [0.263, 6.636, 17.912], [7.298, 10.078, 19.594], [4.62, 3.069, 21.798], [4.618, 10.072, 21.806], [9.871, 6.572, 21.801], [1.847, 1.319, 23.557], [9.544, 4.824, 23.617], [1.991, 9.883, 19.485], [7.11, 2.585, 17.764], [8.4, 6.569, 23.194], [5.734, 1.321, 22.096], [9.542, 1.315, 23.612], [8.398, 3.07, 23.199], [6.325, 1.348, 20.035], [1.894, 3.073, 21.604], [1.967, 3.3, 19.274], [7.498, 6.06, 15.412], [7.15, 3.07, 21.613], [9.418, 1.746, 16.254], [9.87, 3.073, 21.809], [1.075, 1.292, 19.851], [10.4, 1.254, 17.905], [9.864, 10.069, 21.796], [7.103, 8.319, 23.563], [9.75, 8.329, 18.089], [1.894, 10.066, 21.604], [1.898, 6.568, 21.604], [9.583, 4.964, 17.976], [6.946, 6.596, 19.285], [4.289, 1.324, 23.616], [4.7, 8.728, 18.057], [3.146, 6.568, 23.192], [3.296, 5.059, 20.027], [7.838, 2.754, 19.596], [1.817, 6.408, 19.376], [6.362, 10.034, 17.864], [5.587, 5.405, 15.562], [3.696, 10.421, 18.739], [0.485, 4.823, 22.09], [7.031, 1.358, 15.513], [1.851, 8.321, 23.561], [8.823, 0.862, 19.309], [1.64, 2.182, 17.529], [8.398, 10.068, 23.193], [7.1, 1.323, 23.572], [6.937, 9.772, 15.927], [5.85, 8.429, 19.952], [4.291, 4.815, 23.611], [0.484, 8.323, 22.086], [5.732, 8.32, 22.092], [9.503, 5.285, 12.025], [8.202, 4.882, 19.413], [7.146, 7.982, 15.011], [0.657, 9.853, 17.929], [1.944, 4.842, 17.893], [0.662, 8.243, 19.956], [2.246, 2.597, 15.569], [9.416, 6.248, 14.495], [6.636, 4.224, 12.8], [4.394, 4.344, 19.61], [5.554, 6.872, 17.955], [7.402, 4.64, 13.805], [8.347, 8.237, 19.475], [8.23, 6.509, 17.415], [4.869, 1.629, 17.581], [4.549, 7.439, 14.823], [2.926, 7.983, 18.749], [4.379, 4.107, 14.443], [9.441, 3.522, 14.018], [3.82, 5.281, 16.877]]}, "structure_after_r2SCAN": {"cell_angstrom": [10.5, 10.5, 29.0], "elements": "O Si Si O O Si Si O O Si O O O O O O Si Si O O O O O Si O O O O O Si O O Si Si Si O O O O O Si O Si O O Si O Si O O O O O O Si Si Si O Si O Si O O O O O Si Si Si O O O O O Hf O O O O O Hf O Hf O Hf O O O O Hf O O O O O Hf O Hf Hf O Hf O O Hf Hf O O O O Hf O O Hf O O Hf Hf O Hf Hf O Hf Hf O O O Hf O O O O Hf O Hf O O Hf Hf O O O O O O Ag O B B O O O O Ag Ag O Ag Ag Ag", "tags": "10001001011011011111001100001111101001110010110010011001110010110010011122221221212122121122222112222121121211221221121211111121211221122211111111111111111111", "positions_angstrom": [[0.456, 4.612, 9.909], [0.858, 0.258, 6.77], [0.683, 7.931, 6.422], [0.767, 7.976, 8.052], [6.464, 2.812, 12.526], [5.648, 7.048, 6.676], [1.409, 3.101, 6.835], [3.931, 2.972, 18.812], [6.904, 7.275, 5.624], [2.898, 2.029, 12.077], [0.239, 10.157, 12.164], [8.52, 2.298, 8.297], [4.313, 2.107, 11.274], [5.807, 0.092, 12.053], [2.857, 6.079, 8.142], [2.703, 0.462, 12.408], [2.38, 6.916, 12.303], [5.831, 1.665, 11.573], [9.907, 7.76, 12.256], [1.986, 9.308, 10.353], [10.346, 3.455, 6.576], [1.143, 9.414, 5.888], [5.617, 4.58, 19.65], [9.639, 9.15, 11.51], [4.306, 6.373, 6.02], [8.108, 4.556, 7.076], [7.948, 8.412, 7.709], [8.141, 2.042, 5.824], [8.111, 9.56, 11.734], [7.76, 2.696, 9.658], [1.263, 6.102, 13.126], [2.185, 6.716, 10.698], [5.248, 6.48, 11.651], [8.178, 8.204, 6.088], [6.564, 9.336, 11.333], [1.36, 10.481, 8.292], [1.685, 6.778, 5.894], [1.688, 2.461, 11.059], [6.385, 9.352, 9.719], [2.276, 8.459, 12.756], [8.206, 0.493, 6.378], [6.148, 6.028, 7.824], [9.462, 4.789, 10.48], [6.993, 0.261, 7.472], [4.863, 9.083, 15.908], [1.802, 9.755, 11.912], [1.627, 2.932, 8.422], [8.802, 3.104, 6.901], [9.957, 9.141, 9.912], [5.395, 8.51, 7.406], [6.852, 3.969, 9.327], [8.867, 3.274, 10.685], [4.689, 6.452, 10.124], [9.749, 0.4, 6.892], [2.838, 5.842, 6.548], [1.687, 3.563, 9.884], [10.137, 6.376, 13.056], [6.027, 7.89, 11.86], [6.639, 9.308, 8.141], [1.596, 1.596, 6.202], [7.884, 2.346, 16.14], [2.412, 4.269, 6.262], [3.917, 6.443, 12.641], [6.815, 1.568, 10.272], [9.667, 7.594, 5.898], [8.064, 9.692, 5.383], [3.212, 5.934, 9.702], [0.899, 9.18, 9.143], [7.376, 5.182, 8.393], [8.572, 5.718, 9.434], [2.856, 2.88, 13.427], [3.079, 4.371, 10.062], [4.551, 6.399, 21.571], [4.221, 8.148, 23.382], [3.072, 9.899, 22.956], [7.03, 4.649, 23.336], [0.488, 4.658, 19.724], [9.474, 8.152, 23.379], [7.072, 9.902, 21.376], [8.419, 3.983, 16.11], [0.408, 1.149, 21.849], [8.632, 9.387, 16.737], [5.665, 4.648, 21.857], [9.674, 2.889, 18.417], [3.075, 2.898, 22.953], [1.777, 4.654, 23.332], [6.051, 5.129, 11.945], [7.078, 6.393, 21.374], [0.241, 6.484, 17.686], [7.251, 9.925, 19.366], [4.548, 2.899, 21.563], [4.547, 9.901, 21.571], [9.799, 6.402, 21.566], [1.776, 1.149, 23.322], [9.473, 4.654, 23.382], [1.925, 9.725, 19.252], [7.037, 2.447, 17.537], [8.328, 6.399, 22.959], [5.663, 1.151, 21.861], [9.471, 1.145, 23.377], [8.326, 2.9, 22.964], [6.261, 1.182, 19.804], [1.823, 2.903, 21.37], [1.883, 3.107, 19.059], [7.511, 5.971, 15.289], [7.078, 2.899, 21.378], [9.368, 1.654, 16.005], [9.799, 2.903, 21.574], [0.991, 1.122, 19.62], [10.29, 1.063, 17.667], [9.793, 9.899, 21.561], [7.032, 8.148, 23.328], [9.705, 8.16, 17.911], [1.823, 9.896, 21.369], [1.827, 6.398, 21.369], [9.566, 4.803, 17.824], [6.894, 6.444, 19.07], [4.217, 1.153, 23.382], [4.633, 8.588, 17.856], [3.075, 6.398, 22.957], [3.242, 4.901, 19.802], [7.758, 2.603, 19.37], [1.779, 6.241, 19.147], [6.27, 9.92, 17.661], [5.638, 5.269, 15.387], [3.63, 10.272, 18.538], [0.414, 4.653, 21.855], [6.981, 1.252, 15.287], [1.78, 8.151, 23.326], [8.765, 0.715, 19.109], [1.541, 2.003, 17.321], [8.326, 9.898, 22.958], [7.029, 1.153, 23.337], [6.89, 9.686, 15.754], [5.781, 8.275, 19.718], [4.219, 4.645, 23.376], [0.412, 8.152, 21.851], [5.661, 8.15, 21.857], [9.55, 5.299, 11.99], [8.14, 4.725, 19.21], [7.142, 7.882, 14.874], [0.609, 9.687, 17.698], [1.899, 4.657, 17.674], [0.583, 8.077, 19.722], [2.187, 2.517, 15.418], [9.473, 6.203, 14.48], [6.699, 4.175, 12.739], [4.32, 4.156, 19.39], [5.517, 6.728, 17.722], [7.547, 4.554, 13.679], [8.292, 8.08, 19.288], [8.22, 6.402, 17.262], [4.763, 1.488, 17.298], [4.499, 7.257, 14.831], [2.869, 7.829, 18.55], [4.433, 3.925, 14.36], [9.644, 3.478, 14.04], [3.809, 5.137, 16.728]]}, "run_times": ["melt and quench of 2 cells with the learned potential PET-MAD, 64 runs (158 atoms): 3,214 to 6,331 s each on 4 vCPUs (AMD EPYC, Intel Xeon).", "r²SCAN relaxation, 126 runs (158 atoms): 135 to 856 s each on 16 vCPUs (AMD EPYC, Intel Xeon).", "HSE06 single point, 4 runs (158 atoms): 378 to 540 s each on 16 vCPUs (AMD EPYC)."]}